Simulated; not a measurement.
{"formula": "CaLaMg14", "space_group": "P-6m2", "property": "electric field gradients and quadrupole couplings", "method": {"name": "r²SCAN", "program": "dft", "known_error": "In our tests on 74 crystals, 83 quadrupole couplings of various elements lay typically 10% from the measured ones, and within 25% four times in five, though small ones can be far off."}, "notes": ["The gradients are for atoms at rest. Vzz is the tensor's principal value of largest size. A coupling is the size of eQVzz/h, for the isotope's tabulated quadrupole moment Q (Stone, IAEA, INDC(NDS)-0833, 2021). A site's number counts its element's sites in the structure's order."], "caution": "Some of these results are doubtful; see the notes after them.", "structure": {"cell": {"a": 6.688, "c": 10.405}, "sites": [["Ca", "1a", 0, 0, 0], ["La", "1b", 0, 0, 0.5], ["Mg", "2h", "1/3", "2/3", 0.2553], ["Mg", "3j", 0.5031, 0.4969, 0], ["Mg", "3k", 0.5074, 0.4926, 0.5], ["Mg", "6n", 0.8272, 0.1728, 0.2484]], "relaxed_in": "r²SCAN", "starting_structure": "a calculated one from the Alexandria database"}, "values": {"sites": {"Ca": {"Vzz_1e21_V_per_m2": 1.18, "asymmetry": 0.0, "isotope": "43Ca", "quadrupole_coupling_size_MHz": 1.17, "highest_NQR_line_MHz": 0.25}, "La": {"Vzz_1e21_V_per_m2": 3.83, "asymmetry": 0.0, "Vzz_axis": "along c", "isotope": "139La", "quadrupole_coupling_size_MHz": 19.1, "highest_NQR_line_MHz": 4.09}, "Mg1": {"Vzz_1e21_V_per_m2": -0.16, "asymmetry": 0.0, "isotope": "25Mg", "quadrupole_coupling_size_MHz": 0.753, "highest_NQR_line_MHz": 0.226}, "Mg2": {"Vzz_1e21_V_per_m2": -0.52, "asymmetry": 0.93, "isotope": "25Mg", "quadrupole_coupling_size_MHz": 2.51, "highest_NQR_line_MHz": 0.672}, "Mg3": {"Vzz_1e21_V_per_m2": -0.85, "asymmetry": 0.56, "isotope": "25Mg", "quadrupole_coupling_size_MHz": 4.08, "highest_NQR_line_MHz": 1.16}, "Mg4": {"Vzz_1e21_V_per_m2": -0.38, "asymmetry": 0.12, "isotope": "25Mg", "quadrupole_coupling_size_MHz": 1.85, "highest_NQR_line_MHz": 0.553}}}, "ground_state": {"method": "r²SCAN", "program": "dft", "energy_above_hull_meV_per_atom": 100, "magnetic_order": "none"}, "notes_on_the_results": {"notes": ["At Ca, Mg1, Mg2, Mg3 and Mg4, a coarser mesh of k-points may change the gradient by up to a quarter, or by 0.04 × 10²¹ V/m² where it is small.", "Where the asymmetry is near 1, Vzz's sign and axis say little.", "The remaining notes are on the crystal's structure and ground state.", "Learned potentials relaxed some other structures of this formula and put them higher, and DFT didn't calculate them, so one may still be lower."]}, "run_times": {"this_property": ["r²SCAN single point with electric field gradients, 2 runs (16 atoms): 15 s (320 k-points) and 40 s (600 k-points) on 16 vCPUs (Intel Xeon)."]}}